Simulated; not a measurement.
{"formula": "Fe6V12O35", "space_group": "P1", "property": "relaxed structure and formation energy", "method": {"name": "r²SCAN+U (U = 2.5 eV on Fe and 1 eV on V)", "program": "dft", "known_error": "On oxides and halides with a U in our tests, it missed measured formation enthalpies by 0.03 eV per atom and volumes by 1% on average. Its competing phases and elements may have used any of our builds. Put on one zero, their energies agreed within 0.13 meV per atom in nine of ten, but about one magnetic run in fifty ended in another state."}, "notes": ["A learned potential took the relaxation's first steps, and DFT finished it. No distortion of lower symmetry was looked for, except any that an order of spins or orbitals brings, so the crystal may be unstable against one.", "The hull is built from a list of measured and predicted phases of these elements, in the same method. Most of those were relaxed by a learned potential and then loosely by DFT, which in a few left the potential's cell as it was.", "The energies of the metals with a U, and of O₂, F₂ and Cl₂, each have a shift that is fitted to measured formation enthalpies.", "A label such as Fe1 counts that element's sites, in the structure's order.", "The formation energy is relative to Fe's fitted energy, V's fitted energy and O₂'s fitted energy.", "Its gap is called direct or indirect in the zone of the magnetic cell, which is twice as large as the crystal's primitive cell and folds its bands.", "In our tests on oxides, the gap in r²SCAN with a U missed measured ones by 0.5 eV on average, and was about as often too wide as too narrow.", "r²SCAN+U can choose the wrong magnetic order, or give one to a crystal that really has none."], "caution": "Some of these results are doubtful; see the notes after them.", "structure": {"cell": {"a": 6.604, "b": 9.468, "c": 10.186, "alpha": 98.64, "beta": 94.05, "gamma": 101.66}, "sites": [["Fe", "1a", 0, 0, 0], ["Fe", "1a", 0.0743, 0.6351, 0.5925], ["Fe", "1a", 0.1325, 0.6985, 0.968], ["Fe", "1a", 0.4451, 0.6831, 0.2012], ["Fe", "1a", 0.6943, 0.0444, 0.7766], ["Fe", "1a", 0.8923, 0.346, 0.3935], ["V", "1a", 0.0063, 0.4088, 0.7617], ["V", "1a", 0.07, 0.0663, 0.3634], ["V", "1a", 0.0771, 0.3727, 0.0844], ["V", "1a", 0.1761, 1.0007, 0.6894], ["V", "1a", 0.4101, 0.3948, 0.479], ["V", "1a", 0.5016, 0.0114, 0.0826], ["V", "1a", 0.5147, 0.3223, 0.8066], ["V", "1a", 0.5789, 0.7534, 0.5704], ["V", "1a", 0.5806, 0.9792, 0.4078], ["V", "1a", 0.5856, 0.3876, 0.1659], ["V", "1a", 0.6253, 0.6965, 0.883], ["V", "1a", 0.9549, 0.6908, 0.2811], ["O", "1a", 0.0215, 0.5869, 0.3933], ["O", "1a", 0.0224, 0.4795, 0.9647], ["O", "1a", 0.047, 0.0395, 0.197], ["O", "1a", 0.09, 0.6163, 0.7817], ["O", "1a", 0.0969, 0.2103, 0.0061], ["O", "1a", 0.0933, 0.0769, 0.5663], ["O", "1a", 0.1384, 0.7074, 0.1684], ["O", "1a", 0.181, 0.2813, 0.3998], ["O", "1a", 0.2261, 0.8341, 0.6223], ["O", "1a", 0.22, 0.3456, 0.7763], ["O", "1a", 0.2593, 0.9206, 0.9925], ["O", "1a", 0.3136, 0.4553, 0.1729], ["O", "1a", 0.3686, 0.0446, 0.3986], ["O", "1a", 0.3658, 0.5694, 0.5461], ["O", "1a", 0.4097, 0.112, 0.7727], ["O", "1a", 0.4334, 0.682, 0.9915], ["O", "1a", 0.4935, 0.3204, 0.6029], ["O", "1a", 0.4797, 0.1765, 0.1529], ["O", "1a", 0.5017, 0.777, 0.3916], ["O", "1a", 0.5493, 0.3542, 0.9756], ["O", "1a", 0.5606, 0.9167, 0.2049], ["O", "1a", 0.568, 0.7977, 0.7655], ["O", "1a", 0.5965, 0.3986, 0.3655], ["O", "1a", 0.6448, 0.9649, 0.5793], ["O", "1a", 0.6371, 0.5316, 0.8051], ["O", "1a", 0.7009, 0.026, 0.9784], ["O", "1a", 0.7134, 0.5993, 0.1949], ["O", "1a", 0.7953, 0.6936, 0.5771], ["O", "1a", 0.7886, 0.2737, 0.78], ["O", "1a", 0.7995, 0.1159, 0.3895], ["O", "1a", 0.8725, 0.779, 0.9697], ["O", "1a", 0.8809, 0.3508, 0.1891], ["O", "1a", 0.9452, 0.8575, 0.3616], ["O", "1a", 0.9566, 0.4213, 0.5913], ["O", "1a", 0.9861, 0.987, 0.799]], "relaxed_in": "r²SCAN+U (U = 2.5 eV on Fe and 1 eV on V)", "before_relaxation": {"source": "a calculated one from the Materials Project", "space_group": "P1", "cell": {"a": 6.632, "b": 9.469, "c": 10.289, "alpha": 98.43, "beta": 95, "gamma": 100.71}, "sites": [["Fe", "1a", 0, 0, 0], ["Fe", "1a", 0.0564, 0.6365, 0.5972], ["Fe", "1a", 0.1419, 0.7025, 0.975], ["Fe", "1a", 0.454, 0.6871, 0.1991], ["Fe", "1a", 0.7082, 0.0441, 0.7775], ["Fe", "1a", 0.8895, 0.3442, 0.4018], ["V", "1a", 0.0122, 0.4086, 0.7654], ["V", "1a", 0.0706, 0.0677, 0.3645], ["V", "1a", 0.0852, 0.3762, 0.0937], ["V", "1a", 0.1839, 0.998, 0.6906], ["V", "1a", 0.4144, 0.3913, 0.4813], ["V", "1a", 0.5081, 0.0118, 0.0825], ["V", "1a", 0.5203, 0.3191, 0.8088], ["V", "1a", 0.5638, 0.7517, 0.5724], ["V", "1a", 0.5826, 0.9772, 0.4062], ["V", "1a", 0.5901, 0.3819, 0.1622], ["V", "1a", 0.6307, 0.691, 0.8849], ["V", "1a", 0.9603, 0.6939, 0.2866], ["O", "1a", 0.0191, 0.5854, 0.3992], ["O", "1a", 0.0276, 0.4755, 0.9723], ["O", "1a", 0.0447, 0.0384, 0.1993], ["O", "1a", 0.092, 0.6101, 0.7877], ["O", "1a", 0.1028, 0.2124, 0.0176], ["O", "1a", 0.1063, 0.0791, 0.5674], ["O", "1a", 0.1516, 0.7074, 0.1775], ["O", "1a", 0.175, 0.2857, 0.3984], ["O", "1a", 0.2297, 0.8296, 0.6219], ["O", "1a", 0.2327, 0.3456, 0.7826], ["O", "1a", 0.2699, 0.9228, 0.9951], ["O", "1a", 0.3364, 0.4613, 0.1796], ["O", "1a", 0.3672, 0.0422, 0.3936], ["O", "1a", 0.3761, 0.568, 0.5508], ["O", "1a", 0.4222, 0.1034, 0.7764], ["O", "1a", 0.445, 0.6774, 0.9964], ["O", "1a", 0.4903, 0.3105, 0.6043], ["O", "1a", 0.4913, 0.1823, 0.1577], ["O", "1a", 0.4995, 0.7694, 0.3927], ["O", "1a", 0.5598, 0.3528, 0.9831], ["O", "1a", 0.5686, 0.9096, 0.2066], ["O", "1a", 0.5707, 0.7983, 0.766], ["O", "1a", 0.608, 0.3949, 0.3735], ["O", "1a", 0.6412, 0.9626, 0.5826], ["O", "1a", 0.6456, 0.5227, 0.8069], ["O", "1a", 0.6998, 0.0282, 0.9768], ["O", "1a", 0.7162, 0.603, 0.2009], ["O", "1a", 0.7863, 0.6949, 0.5813], ["O", "1a", 0.7921, 0.2639, 0.7841], ["O", "1a", 0.8, 0.1248, 0.3945], ["O", "1a", 0.8726, 0.7759, 0.9711], ["O", "1a", 0.8785, 0.3586, 0.1961], ["O", "1a", 0.9464, 0.8624, 0.3677], ["O", "1a", 0.9503, 0.4131, 0.5935], ["O", "1a", 0.9858, 0.9885, 0.7964]]}}, "values": {"formation_energy_eV_per_atom": -2.212, "energy_above_hull_meV_per_atom": 3, "band_gap_eV": 0.69, "gap_is_direct": true, "least_direct_gap_eV": 0.69, "density_g_per_cm3": 4.08, "volume_Å3_per_atom": 11.57, "magnetic_order": "antiferromagnetic", "kind_of_order_is_decided_in_this_method": false, "net_moment_μB_per_formula_unit": 0.0, "dimensions_of_bonding": 3, "is_polar": true, "nearest_neighbours_Å": {"V–O": 1.64, "Fe–O": 1.92}, "neighbours": {"Fe1, Fe2 and Fe3": "6 O at 1.92 to 2.20 Å [FeO₆ octahedron, uneven bonds, angles 76 to 110°]", "Fe4, Fe5 and Fe6": "6 O at 1.98 to 2.30 Å [FeO₆ octahedron, uneven bonds, angles 73 to 114°]", "V1 and V9": "5 O at 1.64 to 2.06 Å [distorted VO₅ square pyramid]", "V2 and V7": "6 O (1 at 1.67 to 1.69 and 5 at 1.94 to 2.07 Å) [VO₆ octahedron, uneven bonds, angles 80 to 101°]", "V3, V4, V5, V6, V11 and V12": "4 O at 1.65 to 1.78 Å [VO₄ tetrahedron, angles 107 to 115°]", "V8": "5 O (1 at 1.64 and 4 at 1.91 to 1.98 Å) [VO₅ square pyramid; 1 more O at 2.66 Å]", "V10": "6 O at 1.91 to 2.05 Å [VO₆ octahedron, angles 84 to 99°]", "O1": "1 V at 1.71 Å and 2 Fe at 2.00 and 2.27 Å", "O2, O8, O12, O21, O23, O27, O29 and O32": "2 V (1 at 1.71 to 1.76 and 1 at 1.98 to 2.06 Å) and 1 Fe at 2.05 to 2.18 Å", "O3, O5, O9 and O28": "1 V at 1.64 to 1.73 Å and 1 Fe at 1.92 to 2.03 Å (V–O–Fe 135 to 176°)", "O4, O7, O11, O16, O26, O31, O34 and O35": "1 V at 1.73 to 1.91 Å and 2 Fe at 1.92 to 2.13 Å", "O6, O10, O13, O17 and O18": "2 V (1 at 1.64 to 1.66 and 1 at 1.96 to 2.07 Å) (144 to 166° apart)", "O14, O15 and O30": "2 V at 1.76 to 1.98 Å and 1 Fe at 2.10 to 2.20 Å", "O19 and O24": "2 V at 1.80 to 1.95 Å and 1 Fe at 1.98 to 2.02 Å", "O20": "2 V at 1.69 and 1.91 Å (179° apart)", "O22": "2 V at 1.71 and 1.98 Å (128° apart) and 1 Fe at 2.30 Å", "O25 and O33": "2 V (1 at 1.66 to 1.68 and 1 at 1.98 to 1.99 Å) (140° apart)"}, "shortest_distances_of_other_pairs_Å": {"V–V": 2.89, "Fe–V": 2.93, "Fe–Fe": 3.07}, "lowest_mixture_of_other_formulas": [{"formula": "VO2", "space_group": "P2_1/c", "share_of_atoms": 0.453, "formation_energy_eV_per_atom": -2.465, "structure_is_from": "our own calculations"}, {"formula": "Fe2V4O13", "space_group": "P2_1/c", "share_of_atoms": 0.358, "formation_energy_eV_per_atom": -2.169, "structure_is_from": "the Materials Project"}, {"formula": "Fe2O3", "space_group": "R-3c", "share_of_atoms": 0.189, "formation_energy_eV_per_atom": -1.703, "structure_is_from": "the Materials Project"}], "energy_above_that_mixture_meV_per_atom": 3}, "notes_on_the_results": {"notes": ["Through its 6 O, each Fe shares edges with 1 to 2 Fe and 0 to 2 V, and corners with 0 to 1 Fe (Fe–O–Fe 152°) and 5 to 6 V. Through its 4 to 6 O, each V shares edges with 0 to 2 Fe and 0 to 1 V, and corners with 0 to 5 Fe and 2 to 6 V (V–O–V 121 to 179°).", "No other structure of this formula was found to lie lower.", "The magnetic order is undecided, since the lowest states are too close to rank with confidence.", "Occupations of the d shells' natural orbitals, out of 1 for each spin, with U = 2.5 eV on Fe and 1 eV on V: Fe1, majority 0.99 × 4, 0.98 and minority 0.25, 0.24, 0.10, 0.09, 0.08; Fe2, majority 0.99 × 3, 0.98 × 2 and minority 0.28, 0.21, 0.11, 0.09 × 2; Fe3, majority 1.00, 0.99 × 3, 0.98 and minority 0.26, 0.23, 0.10 × 2, 0.08; Fe4, majority 0.99 × 3, 0.98 × 2 and minority 0.96, 0.12, 0.09, 0.04 × 2. Other sites are left out.", "The electrons with a U may settle in several states, and this is the lowest that a search found in this cell."]}, "run_times": {"relaxation_and_ground_state": ["The learned potential PET-OMat, first guess at the structure, which DFT may not use (53 atoms): 19 s on 4 vCPUs (Intel Xeon).", "r²SCAN+U single point, 122 runs: from 32 s (53 atoms, 24 k-points, spin-polarised, light settings) to 15 min (106 atoms, 36 k-points, spin-polarised) on 16 vCPUs, summing to 5.4 h.", "r²SCAN+U search for the lowest filling of the orbitals, 2 runs (spin-polarised, light settings): 2.5 min (106 atoms, 4 k-points) and 15 min (53 atoms, 6 k-points) on 16 vCPUs (AMD EPYC).", "r²SCAN+U relaxation, 11 runs: from 1.8 min (53 atoms, 72 k-points, 2 steps) to 31 min (106 atoms, 3×3×3 k-mesh, spin-polarised, 7 steps) on 16 vCPUs, summing to 2.2 h.", "r²SCAN+U single point with band energies, 2 runs (106 atoms, 36 k-points, spin-polarised): 17 min (bands at 29 k-points) and 23 min (bands at 85 k-points) on 16 vCPUs (Intel Xeon).", "Together these used 138 vCPU-hours."]}}